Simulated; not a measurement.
{"formula": "Pd4Cu3As", "space_group": "I4/mmm", "property": "electric field gradients and quadrupole couplings", "method": {"name": "r²SCAN", "program": "dft", "known_error": "In our tests on 74 crystals, 83 quadrupole couplings of various elements lay typically 10% from the measured ones, and within 25% four times in five, though small ones can be far off."}, "notes": ["The gradients are for atoms at rest. Vzz is the tensor's principal value of largest size. A coupling is the size of eQVzz/h, for the isotope's tabulated quadrupole moment Q (Stone, IAEA, INDC(NDS)-0833, 2021). A site's number counts its element's sites in the structure's order."], "caution": "Some of these results are doubtful; see the notes after them.", "structure": {"cell": {"a": 4.389, "c": 11.351}, "sites": [["Pd", "8g", 0, 0.5, 0.1238], ["Cu", "2a", 0, 0, 0], ["Cu", "4e", 0, 0, 0.246], ["As", "2b", 0, 0, 0.5]], "relaxed_in": "r²SCAN", "starting_structure": "a calculated one from the Alexandria database"}, "values": {"sites": {"Pd": {"Vzz_1e21_V_per_m2": null}, "Cu1": {"Vzz_1e21_V_per_m2": -1.79, "asymmetry": 0.0, "Vzz_axis": "along c (towards a neighbouring Cu)", "isotope": "63Cu", "quadrupole_coupling_size_MHz": 9.54, "highest_NQR_line_MHz": 4.77}, "Cu2": {"Vzz_1e21_V_per_m2": 1.42, "asymmetry": 0.0, "Vzz_axis": "along c (along its bonds to As and Cu)", "isotope": "63Cu", "quadrupole_coupling_size_MHz": 7.53, "highest_NQR_line_MHz": 3.77}, "As": {"Vzz_1e21_V_per_m2": 4.42, "asymmetry": 0.0, "isotope": "75As", "quadrupole_coupling_size_MHz": 33.2, "highest_NQR_line_MHz": 16.6}}}, "ground_state": {"method": "r²SCAN", "program": "dft", "energy_above_hull_meV_per_atom": 41, "magnetic_order": "none"}, "notes_on_the_results": {"notes": ["In 10²¹ V/m², Vzz comes out as +4.25 (asymmetry 0.48) at Pd. That isn't given as a value, since it's what is left of large parts that cancel, on which our codes have disagreed.", "By Löwdin's projections, Cu1's d orbitals hold 9.81 electrons, and dxy + dx²−y² − (dxz + dyz)/2 − dz² is 0.00, with z along the axis of Vzz; Cu2's d orbitals hold 9.79 electrons, and dxy + dx²−y² − (dxz + dyz)/2 − dz² is +0.01, with z along the axis of Vzz. These counts move charge from anions to cations, so they compare only between sites with like neighbours, and to about 0.03 electron. A positive imbalance makes Vzz more positive, but uneven p orbitals, which aren't counted, often outweigh it.", "At As, a coarser mesh of k-points may change the gradient by up to a quarter, or by 0.04 × 10²¹ V/m² where it is small."]}, "run_times": {"this_property": ["r²SCAN single point with electric field gradients (8 atoms, 4,000 k-points): 21 s on 16 vCPUs (AMD EPYC).", "r²SCAN single point with electric field gradients (8 atoms, 1,600 k-points): 42 s on 4 vCPUs (Intel Xeon).", "r²SCAN single point (8 atoms, 864 k-points): 51 s on 4 vCPUs (Intel Xeon).", "Together these used 12 vCPU-minutes."]}}